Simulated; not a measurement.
{"formula": "CaAg2O4", "space_group": "I4_1/a", "property": "doping limits", "method": {"name": "r²SCAN supercells of the charged native defects, at one k-point, corrected for their size, and set against HSE06's band edges", "program": "VASP 6.6.1, with our DFT code for the band edges and the permittivity, and pydefect 0.10.1 for the correction", "known_error": "Where two crystals' limits differed by 0.75 eV or more, the one with the lower value had reached the higher measured carrier density in 26 of 26 p-type pairs, mostly against three oxides, and 36 of 47 n-type ones, and in wide gaps the limits can be too hopeful by 0.7 eV or more."}, "notes": ["The limits are from vacancies of Ag, Ca and O; interstitial Ag, Ca and O; the antisites O on Ag, O on Ca, Ag on O, Ag on Ca, Ca on O and Ca on Ag. Net charges are in brackets, with any spin. With its electrons paired, each is taken at its usual charges, or, if it has none, at growing charges of both signs, up to one that is too great for it, and beyond 4 only as far as its ions' full charges lead. Unpaired electrons are tried where one of those states has a level for them. A listed state needn't be the defect's stable one anywhere in the gap, and at a high charge may include carriers that the host traps beside it. The supercell has 70 atoms, and its images lie 10.1 Å apart. There, at one mean-value k-point, away from Γ, VASP relaxed 73 defect structures with PBEsol, and then, with r²SCAN, each defect's best at each charge that it held. A relaxation stops, often at its first step in the second functional, once it is predicted to gain under 4 meV more in the first or 8 meV in the second, and that gain is counted. One that runs out of steps may have up to 50 meV left. The size correction (after Kumagai and Oba) uses a static permittivity of 10.5 to 13.5 by axis.", "A limit is the Fermi level at which the first of these native defects costs nothing, and says nothing of whether a dopant dissolves or is shallow.", "The remaining notes are on the crystal's structure and ground state.", "In our tests on oxides and fluorides of Cu or Ag that is beyond divalent, the gap in r²SCAN was typically 45 to 65% narrower than HSE06's, which may itself be too wide."], "caution": "Some of these results are doubtful; see the notes after them.", "values": {"host_band_gap_eV": 2.48, "p_type_limit_above_valence_band_eV": 0.4, "n_type_limit_below_conduction_band_eV": -1.24, "growth_for_these_limits": "the one that needs the least gas", "are_only_lower_bounds": true}, "structure": {"origin_choice": 2, "cell": {"a": 5.939, "c": 10.056}, "sites": [["Ag", "8c", 0, 0, 0], ["Ca", "4b", 0, 0.25, 0.625], ["O", "16f", 0.1488, 0.0456, 0.8233]], "relaxed_in": "r²SCAN", "starting_structure": "a calculated one from the Materials Project"}, "ground_state": {"method": "r²SCAN", "program": "our DFT code", "energy_above_hull_meV_per_atom": 0, "magnetic_order": "none"}, "notes_on_the_results": {"notes": ["Aligned by the mean electrostatic potential, HSE06's valence-band top lies 0.92 eV below r²SCAN's, and its conduction-band bottom 0.26 eV above r²SCAN's, whose gap is 1.30 eV with the supercell's settings. The chemical potentials are bounded by the crystal's competing phases, calculated in our DFT code with r²SCAN at 0 K, and by O₂ at 1000 K and 1 bar, with free energies from CODATA and the NIST-JANAF tables. Any lower form of its own formula is ignored.", "p-type limit: 0.40 eV, counted from the valence-band top into the gap. With the Fermi level there, the O vacancy (2+) costs nothing. This is with chemical potentials, counted from the elements at 0 K, of −0.04 eV for Ag, −6.10 eV for Ca and −0.40 eV for O, in equilibrium with solid CaAgO₂ (structure by analogy) and solid Ag₃O from the Materials Project. By these energies the crystal can't form from O₂ at 1000 K and 1 bar (−1.10 eV for O), so the growth that needs the least of that gas is taken, whether or not it is the best. For p-type doping it is usually the worst. The limit depends on how stable solid CaAgO₂ really is, for which only a predicted structure was used.", "In that growth, with the Fermi level at the valence-band top, the formation energies, in the order in which the donors would pin it, are −0.80 eV for the O vacancy (2+), −0.29 eV for interstitial Ag (3+), −0.08 eV for the O vacancy (+, spin 1/2), −0.01 eV for Ag on O (2+, spin 1/2), 0.23 eV for interstitial Ag (2+, spin 1/2), 0.96 eV for Ca on O (4+), 1.08 eV for Ca on O (3+, spin 1/2), 0.37 eV for Ag on Ca (+), 1.38 eV for Ag on O (3+), 0.96 eV for O on Ag (2+, spin 1/2), 1.49 eV for interstitial Ca (2+), 1.69 eV for Ca on O (2+), 0.94 eV for Ag on O (+), 4.28 eV for O on Ca (3+, spin 1/2), 1.93 eV for O on Ag (+), 3.94 eV for O on Ca (2+, spin 1), 3.01 eV for interstitial Ca (+, spin 1/2), 3.33 eV for Ca on O (+, spin 1/2) and 4.75 eV for O on Ca (+, spin 3/2). Where a defect costs more at a greater charge, by these energies it never takes that charge with the Fermi level in the gap. Around the O vacancy (2+), its 2 nearest Ag (at first 2.00 Å away) move by under 0.05 Å on average.", "n-type limit: −1.24 eV, counted from the conduction-band bottom into the gap, and so inside the band. Only with the Fermi level there would the Ag vacancy (3−) cost nothing. This is in the same growth. The limit depends on how stable solid CaAgO₂ really is, for which only a predicted structure was used.", "In that growth, with the Fermi level at the conduction-band bottom, the formation energies, in the order in which the acceptors would pin it, are 3.72 eV for the Ag vacancy (3−), 1.42 eV for Ca on Ag (−), 3.19 eV for the Ca vacancy (2−), 3.52 eV for the Ag vacancy (2−, spin 1/2), 5.04 eV for O on Ca (2−), 5.47 eV for interstitial O (2−), 3.49 eV for Ag on O (−), 3.60 eV for O on Ag (−), 4.06 eV for the Ca vacancy (−, spin 1/2) and 5.01 eV for O on Ca (−, spin 1/2). Where a defect costs more at a greater charge, by these energies it never takes that charge with the Fermi level in the gap. Around the Ag vacancy (3−), its 4 nearest O (at first 2.00 Å away) move about 0.2 Å outwards.", "HSE06 often falls short in a gap this wide. DD-RSH-CAM, a hybrid whose exact exchange follows the crystal's screening in r²SCAN, puts the band edges 3.0 eV apart, by our DFT code and without spin–orbit coupling. In oxides that is often 0.5 eV or more too wide. With its edges in place of HSE06's, the same defects would give a p-type limit of 0.85 eV and an n-type limit of −1.20 eV. In our tests on four oxides and nitrides, published n-type limits lay within about 0.2 eV of DD-RSH-CAM's, and three p-type ones between the two hybrids'.", "O on Ag (3+), O on Ca (4+), Ag on O (5+), Ag on O (4+) and Ag on Ca (2+) are left out, since each doesn't hold that charge here, and takes electrons from the valence band or from distant atoms. Interstitial O (−), O on Ag (3−), O on Ag (2−), O on Ca (4−), O on Ca (3−), Ag on O (3−), Ag on O (2−), Ca on O (2−) and Ca on O (−) are left out, since each doesn't hold that charge here, and gives electrons to the conduction band or to distant atoms. Whether a defect holds a charge was tested only in PBEsol or r²SCAN, so a state that is left out might be held with the Fermi level between r²SCAN's band edge and HSE06's. Both limits lie beyond r²SCAN's own band edges, so such a state could pin the Fermi level sooner. A hole or an electron in a wide orbital that is made of a band's own states is taken to move with that band's edge from r²SCAN to HSE06. The formation energies above include that change, which is 0.92 eV for O on Ca (3+, spin 1/2), 1.83 eV for Ag on O (3+) and 0.53 eV for Ag on O (−). Far inside a band, a charge state that wasn't calculated can form first. So may one that the defect doesn't hold at the band's edge. Such a limit can therefore be too hopeful, by up to about 1 eV.", "A separate study of the O vacancy found a state at a charge of −2 that isn't counted here. In the same growth it would put the n-type limit at −0.87 eV, so the one that is given may be too hopeful.", "The remaining notes are on the crystal's structure and ground state.", "Learned potentials relaxed some other structures of this formula and put them higher, and DFT didn't calculate them, so one may still be lower."]}, "run_times": {"this_property": ["Our DFT code, r²SCAN single point (14 atoms, 4×4×4 k-mesh): 6 s on 4 vCPUs (Intel Xeon Platinum 8488C).", "Our DFT code, HSE06 single point with band energies (14 atoms, 5×5×5 k-mesh, bands at 2 k-points): 89 s on 16 vCPUs (Intel Xeon).", "Our DFT code, r²SCAN single point with band energies (14 atoms, 5×5×5 k-mesh, bands at 4 k-points): 15 s on 4 vCPUs (Intel Xeon).", "Our DFT code, r²SCAN DFPT Γ-point phonons, permittivity and Born charges with their ground state (14 atoms, 128 k-points, further k-points of its own for the field's response): 41 s on 16 vCPUs (AMD EPYC).", "pydefect, finite-size charge corrections, 106 runs: 1 to 3 s each on 4 vCPUs, summing to 4.2 min.", "Our DFT code, r²SCAN DFPT permittivity and Born charges with their ground state (14 atoms, 128 k-points, further k-points of its own for the field's response): 43 s on 4 vCPUs (Intel Xeon 6975P-C).", "Our DFT code, RPA@r²SCAN dielectric matrix at one q-point with its ground state (14 atoms, 4 k-points, 740 empty bands, 150 eV screening cutoff): 21 s on 16 vCPUs (Intel Xeon).", "Our DFT code, DD-RSH-CAM single point (14 atoms, 5×5×5 k-mesh): 37 s on 16 vCPUs (AMD EPYC).", "Our DFT code, DD-RSH-CAM's screened stand-in single point with band energies (14 atoms, 5×5×5 k-mesh, bands at 2 k-points): 4.1 min on 16 vCPUs (Intel Xeon).", "Its runs, timed or not, include those on the perfect crystal, and any on an element, but not those behind its hull of competing phases."]}}